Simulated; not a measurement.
{"formula": "CaScP", "space_group": "I4/mmm", "property": "Bader charges", "method": {"name": "r²SCAN, with Bader's analysis of the density", "program": "our DFT code", "known_error": "In our tests on over 100 crystals, our DFT code's and VASP's mean charges of an element differed by 0.01 e in the median, and by about 0.3 e at most, in perchlorates, where our DFT code's match a calculation with all the electrons."}, "notes": ["A Bader charge is not an oxidation state: in a salt it's usually smaller, and in an alloy it also counts how the atoms share the space.", "Our own script averages the atoms' charges, and gives any maximum of the density on a bond between two like atoms of a non-metal or metalloid to those atoms.", "Electrons between the atoms, as in an electride, count as an atom's unless the density has a maximum there.", "The remaining notes are on the crystal's structure and ground state.", "r²SCAN can give a metal moments that are too large, or that the real one lacks, and can choose the wrong order."], "caution": "The crystal's structure or ground state is in some doubt; see the notes after the results.", "structure": {"cell": {"a": 4.232, "c": 14.983}, "sites": [["Ca", "4e", 0, 0, 0.1767], ["Sc", "4c", 0, 0.5, 0], ["P", "4e", 0, 0, 0.375]], "relaxed_in": "r²SCAN", "starting_structure": "a calculated one from the Alexandria database"}, "values": {"mean_charges_e": {"Ca": 1.35, "Sc": 0.83, "P": -2.18}, "mean_basin_volumes_Å3": {"Ca": 15.0, "Sc": 16.4, "P": 35.7}}, "ground_state": {"method": "r²SCAN", "program": "our DFT code", "energy_above_hull_meV_per_atom": 55, "magnetic_order": "ferromagnetic", "kind_of_order_is_decided_in_this_method": false}, "notes_on_the_results": {"notes": ["The remaining notes are on the crystal's structure and ground state.", "The magnetic order is undecided, since the lowest states are too close to rank with confidence."]}, "run_times": {"this_property": ["Our DFT code, r²SCAN single point with Bader charges (6 atoms, 784 k-points, spin-polarised): 36 s on 4 vCPUs (AMD EPYC)."]}}